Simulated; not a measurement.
{"formula": "YTi2In4", "space_group": "I4/mmm", "property": "electric field gradients and quadrupole couplings", "method": {"name": "r²SCAN", "program": "dft", "known_error": "In our tests on 74 crystals, none a known magnet or with a U, 83 quadrupole couplings lay typically 10% from the measured ones, but small ones can be far off, and in four salts with nearly degenerate d orbitals Fe's Mössbauer splittings were mostly 1.6 to 3 times too large."}, "notes": ["The gradients are for atoms at rest. Vzz is the tensor's principal value of largest size. A coupling is the size of eQVzz/h, for the isotope's tabulated quadrupole moment Q (Stone, IAEA, INDC(NDS)-0833, 2021).", "Spin–orbit coupling is left out, which can move the gradients at and beside In. In our tests it moved some heavy elements' by next to nothing, and Bi's in Bi₂Se₃ by over half.", "The gradients are those of the magnetic state, whose order, uneven filling of the orbitals or slight distortion can give a site a gradient or an asymmetry that the structure's symmetry forbids. Where it makes a site's atoms differ, the largest is given. An NQR line leaves out the hyperfine field of that order, which would split it.", "The remaining notes are on the crystal's structure and ground state.", "r²SCAN can give a metal moments that are too large, or that the real one lacks, and can choose the wrong order."], "caution": "Some of these results are doubtful; see the notes after them.", "structure": {"cell": {"a": 7.263, "c": 5.829}, "sites": [["Y", "2a", 0, 0, 0], ["Ti", "4d", 0, 0.5, 0.25], ["In", "8h", 0.2991, 0.2991, 0]], "relaxed_in": "r²SCAN", "starting_structure": "a calculated one from the Alexandria database"}, "values": {"sites": {"Y": {"Vzz_1e21_V_per_m2": 6.55, "asymmetry": 0.0}, "Ti": {"Vzz_1e21_V_per_m2": -2.4, "asymmetry": 0.0, "isotope": "49Ti", "quadrupole_coupling_size_MHz": 14.3, "highest_NQR_line_MHz": 3.07}, "In": {"Vzz_1e21_V_per_m2": -10.7, "asymmetry": 0.12, "Vzz_axis": "at right angles to c", "isotope": "115In", "quadrupole_coupling_size_MHz": 200, "highest_NQR_line_MHz": 33.3}}}, "ground_state": {"method": "r²SCAN", "program": "dft", "energy_above_hull_meV_per_atom": 11, "magnetic_order": "antiferromagnetic"}, "notes_on_the_results": {"notes": ["Among the atoms of In, Vzz lies along 2 different directions.", "By Löwdin's projections, In's p orbital along the axis of Vzz holds 0.90 electrons, and the two across it 0.76 each on average. These counts move charge from anions to cations, so they compare only between sites with like neighbours, and to about 0.03 electron. In our tests an imbalance of under 0.2 electron followed the gradient poorly.", "At Y and Ti, a coarser mesh of k-points may change the gradient by up to a quarter, or by 0.04 × 10²¹ V/m² where it is small."]}, "run_times": {"this_property": ["r²SCAN single point with electric field gradients, 2 runs (14 atoms, spin-polarised): 46 s (300 k-points) and 58 s (600 k-points) on 16 vCPUs.", "r²SCAN single point (14 atoms, 320 k-points, spin-polarised): 48 s on 16 vCPUs (AMD EPYC).", "Together these used 41 vCPU-minutes."]}}